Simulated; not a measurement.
{"formula": "Ca2Ir2Si2B", "space_group": "C2/m", "property": "plasma frequency and Fermi velocity", "method": {"name": "r²SCAN", "program": "The DFT code and BoltzTraP2 26.3.1", "known_error": "In our tests on 28 metals, its plasma frequencies missed the measured ones by 13% in the median and were mostly too high, most of all in the magnets Fe and FeSn, at 1.7 and 2.6 times the measured."}, "notes": ["BoltzTraP2 interpolated the bands from 1224 irreducible k-points. The sums over the Fermi surface are at 300 K, without spin–orbit coupling. The plasma frequency is Drude's, unscreened. All electrons are taken to have one mean free path λ, which isn't calculated. Correlations that make electrons heavier are left out."], "values": {"plasma_frequency_eV": 3.21, "rms_fermi_velocity_1e5_m_per_s": 5.75, "resistivity_times_mean_free_path_1e-16_ohm_m2": 29.4, "lowest_plasma_frequency_eV": 1.98, "highest_plasma_frequency_eV": 3.83, "resistivity_times_mean_free_path_along_best_axis_1e-16_ohm_m2": 22.5, "resistivity_times_mean_free_path_along_worst_axis_1e-16_ohm_m2": 57.7}, "structure": {"cell": {"a": 10.811, "b": 4.167, "c": 7.121, "beta": 129.41}, "sites": [["Ca", "4i", 0.4308, 0, 0.1657], ["Ir", "4i", 0.2092, 0, 0.3181], ["Si", "4i", 0.1512, 0, 0.5915], ["B", "2a", 0, 0, 0]], "relaxed_in": "r²SCAN", "starting_structure": "a calculated one from the Alexandria database"}, "ground_state": {"method": "r²SCAN", "program": "dft", "energy_above_hull_meV_per_atom": 0, "magnetic_order": "none"}, "notes_on_the_results": {"notes": ["The plasma frequency is 3.83 eV along b, 3.50 at 5° from the normal to the bc plane and 1.98 at 5° from c, with a root mean square of 3.21. On their own k-mesh, these sums have 0.21 states per eV and atom at the Fermi level.", "The resistivity times λ is 22.5 × 10⁻¹⁶ Ω m² along b, 24.8 normal to the bc plane and 57.7 along c, with a harmonic mean of 29.4."]}, "run_times": {"this_property": ["r²SCAN single point with band energies, 5 runs (7 atoms, 360 k-points): from 12 s (bands at 320 k-points) to 32 s (bands at 1,224 k-points) on 16 vCPUs, summing to 87 s.", "BoltzTraP2, band interpolation and Boltzmann transport, 3 runs (7 atoms, 3 bands): from 4 s (176 irreducible k-points) to 7 s (1,224 irreducible k-points) on 4 vCPUs (Intel Xeon), summing to 16 s.", "Together these used 24 vCPU-minutes."]}}